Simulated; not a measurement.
{"formula": "Ba3Ge4", "space_group": "P4_2/mnm", "property": "refractive index and optical absorption", "method": {"name": "r²SCAN by independent particles, moved to HSE06's gap, without excitons, local fields, phonons or spin–orbit coupling", "program": "dft", "known_error": "In our tests on 54 crystals with direct gaps over 1.2 eV, it missed the refractive index measured below the gap by 3% on average, while Abbe numbers were about a quarter too high, and absorption near the edge was often only half the measured."}, "caution": "Some of these results are doubtful; see the notes after them.", "values": {"refractive_index_at_long_wavelengths": 4.12, "electronic_permittivity": 17.0, "refractive_index_at_589_nm": 3.48, "refractive_index_at_589_nm_by_polarisation": {"across c": 3.28, "along c": 3.9}, "birefringence_at_long_wavelengths": 0.003, "birefringence_at_589_nm": 0.617, "abbe_number": null, "onset_of_direct_absorption_at_1_per_μm_eV": 0.54, "onset_above_band_gap_eV": 0.22, "onset_of_direct_absorption_at_10_per_μm_eV": 0.69, "direct_absorption_at_589_nm_per_μm": 44, "efficiency_of_an_ideal_solar_cell_0.5_μm_thick_by_direct_absorption_percent": 5.7}, "structure": {"cell": {"a": 8.642, "c": 12.122}, "sites": [["Ba", "4d", 0, 0.5, 0.25], ["Ba", "4e", 0, 0, 0.1698], ["Ba", "4f", 0.3385, 0.3385, 0], ["Ge", "8i", 0.0921, 0.698, 0], ["Ge", "8j", 0.1984, 0.1984, 0.3505]], "relaxed_in": "r²SCAN", "starting_structure": "a calculated one from the Materials Project"}, "ground_state": {"method": "r²SCAN", "program": "dft", "energy_above_hull_meV_per_atom": 0, "magnetic_order": "none"}, "notes_on_the_results": {"notes": ["Every transition is moved up by 0.21 eV, which makes the least direct gap 0.37 eV, as in HSE06. The band gap in HSE06 is 0.32 eV, and without phonons nothing is absorbed between the two.", "The transition across r²SCAN's least direct gap, at Γ, is forbidden or nearly so: its Kane energy 2|p|²/m is under 0.01 eV. The first transition at that point whose mean Kane energy is 1 eV or more lies 1.20 eV higher.", "Some polarisation reaches 1 per μm at 0.51 eV, and at 0.73 eV all of them do, a spread of 0.22 eV. By axis, it is first reached at 0.51 eV across c and 0.73 eV along c.", "Up to 7 eV, the mean ε₂, smoothed by 0.1 eV, has peaks of 7.8 at 0.7 eV, 15 at 2.0 eV and 14 at 3.3 eV.", "Light of 589 nm lies above the direct gap, so the index there is the real part of a complex one, which we haven't tested and which can change fast with the wavelength. The mean index doesn't rise from 656 nm to 486, where it is 4.30 and 3.34, so it has no Abbe number.", "Sunlight (AM1.5G) offers 68.7 mA/cm² above the band gap of 0.32 eV, of which a film 500 nm thick on a mirror, with no reflection at its front, absorbs 65.4. With only the radiative loss of a perfect absorber with that gap, a film's efficiency would be 5.7%. That is as uncertain as the absorption near the edge.", "The shift exceeds the gap that it corrects, so the strength of the absorption near the edge is uncertain.", "The onsets share the error of HSE06's gap. In our tests on 27 semiconductors to which it gave under 1 eV, HSE06 missed the measured gap by 0.2 eV on average.", "The remaining notes are on the crystal's structure and ground state.", "In r²SCAN, a gap as narrow as this crystal's is often half the real one, or less."]}, "run_times": {"this_property": ["HSE06 single point with band energies, 3 runs (28 atoms, 3×3×3 k-mesh): from 61 s (bands at 5 k-points) to 64 s (bands at 8 k-points) on 32 vCPUs (AMD EPYC), summing to 3.1 min.", "r²SCAN single point with independent-particle optics (28 atoms, 36 k-points, 18-point k-mesh for the optics, 388 bands, k·p interpolation between the k-points): 2.9 min on 4 vCPUs (AMD EPYC).", "r²SCAN single point with independent-particle optics (28 atoms, 36 k-points, 1 k-point for the optics, 97 empty bands): 81 s on 4 vCPUs (AMD EPYC).", "Together these used 2.0 vCPU-hours."]}}